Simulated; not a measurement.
{"formula": "La2AlSn8", "space_group": "P4/mmm", "property": "plasma frequency and Fermi velocity", "method": {"name": "r²SCAN", "program": "The DFT code and BoltzTraP2 26.3.1", "known_error": "In our tests on 28 metals, its plasma frequencies missed the measured ones by 13% in the median and were mostly too high, most of all in the magnets Fe and FeSn, at 1.7 and 2.6 times the measured."}, "notes": ["BoltzTraP2 interpolated the bands from 3010 irreducible k-points. The sums over the Fermi surface are at 300 K, without spin–orbit coupling. The plasma frequency is Drude's, unscreened. All electrons are taken to have one mean free path λ, which isn't calculated. Correlations that make electrons heavier are left out.", "The remaining notes are on the crystal's structure and ground state.", "r²SCAN puts grey tin, the reference for Sn, about 0.1 eV per atom too far below white tin, the metal (against the real difference in Mehl et al., arXiv:2010.07168). So a metal's formation energy can be about 0.1 eV too high for each Sn atom, as our fit to measured intermetallics also finds, with a wide scatter. That changes its energy above the hull only where elemental Sn is a competing phase."], "structure": {"cell": {"a": 4.752, "c": 13.328}, "sites": [["La", "2g", 0, 0, 0.3241], ["Al", "1a", 0, 0, 0], ["Sn", "2e", 0, 0.5, 0.5], ["Sn", "2h", 0.5, 0.5, 0.3153], ["Sn", "4i", 0, 0.5, 0.1271]], "relaxed_in": "r²SCAN", "starting_structure": "a calculated one from the Alexandria database"}, "values": {"plasma_frequency_eV": 5.49, "rms_fermi_velocity_1e5_m_per_s": 8.08, "resistivity_times_mean_free_path_1e-16_ohm_m2": 14.3, "lowest_plasma_frequency_eV": 4.53, "highest_plasma_frequency_eV": 5.91, "resistivity_times_mean_free_path_along_best_axis_1e-16_ohm_m2": 13.0, "resistivity_times_mean_free_path_along_worst_axis_1e-16_ohm_m2": 18.1}, "ground_state": {"method": "r²SCAN", "program": "dft", "energy_above_hull_meV_per_atom": 100, "magnetic_order": "none"}, "notes_on_the_results": {"notes": ["The plasma frequency is 5.91 eV in the ab plane and 4.53 along c, with a root mean square of 5.49. On their own k-mesh, these sums have 0.48 states per eV and atom at the Fermi level.", "The resistivity times λ is 13.0 × 10⁻¹⁶ Ω m² in the ab plane and 18.1 along c, with a harmonic mean of 14.3."]}, "run_times": {"this_property": ["r²SCAN single point with band energies (11 atoms, 144 k-points, bands at 40 k-points): 23 s on 4 vCPUs (AMD EPYC).", "r²SCAN single point with band energies, 11 runs (11 atoms, 144 k-points): from 9 s (bands at 84 k-points) to 66 s (bands at 1,505 k-points) on 16 vCPUs, summing to 6.7 min.", "BoltzTraP2, band interpolation and Boltzmann transport, 6 runs (11 atoms): from 3 s (7 bands, 40 irreducible k-points) to 2.2 min (8 bands, 3,010 irreducible k-points) on 4 vCPUs (AMD EPYC), summing to 3.1 min.", "Together these used 2.0 vCPU-hours."]}}